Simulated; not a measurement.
{"formula": "Cs3CdBr5", "space_group": "I4/mcm", "property": "Bader charges", "method": {"name": "r²SCAN+rVV10, with Bader's analysis of the density", "program": "our DFT code", "known_error": "In our tests on over 100 crystals, our DFT code's and VASP's mean charges of an element differed by 0.01 e in the median, and by about 0.3 e at most, in perchlorates, where our DFT code's match a calculation with all the electrons."}, "notes": ["Sites are numbered by element in the order of the structure's list, and are given only where an element's atoms differ by 0.05 e or more.", "A Bader charge is not an oxidation state: in a salt it's usually smaller, and in an alloy it also counts how the atoms share the space.", "Our own script averages the atoms' charges, and gives any maximum of the density on a bond between two like atoms of a non-metal or metalloid to those atoms.", "The remaining notes are on the crystal's structure and ground state.", "The gap of a halide in r²SCAN+rVV10 is typically 25 to 35% too narrow, by our tests."], "structure": {"cell": {"a": 9.419, "c": 15.826}, "sites": [["Cs", "4a", 0, 0, 0.25], ["Cs", "8h", 0.1526, 0.6526, 0], ["Cd", "4b", 0, 0.5, 0.25], ["Br", "4c", 0, 0, 0], ["Br", "16l", 0.155, 0.655, 0.3489]], "relaxed_in": "r²SCAN+rVV10", "starting_structure": "a measured one from the Crystallography Open Database"}, "values": {"mean_charges_e": {"Cs": 0.84, "Cd": 0.99, "Br": -0.71}, "charges_of_unlike_sites_e": {"Br1": -0.83, "Br2": -0.67}, "mean_basin_volumes_Å3": {"Cs": 38.6, "Cd": 20.8, "Br": 42.9}}, "ground_state": {"method": "r²SCAN+rVV10", "program": "our DFT code", "energy_above_hull_meV_per_atom": 12, "magnetic_order": "none"}, "run_times": {"this_property": ["Our DFT code, r²SCAN+rVV10 single point with Bader charges (18 atoms, 75 k-points): 14 s on 16 vCPUs (AMD EPYC)."]}}